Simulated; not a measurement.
{"conductor": "CoSi2 (fluorite)", "boundary": "Σ3 (112)[1-10] symmetric tilt boundary", "disorientation_deg": 60.0, "guest": "Ru in place of Co", "series": ["The resistance that guests add to the Σ3 (112)[1-10] symmetric tilt boundary of CoSi2 (fluorite)", "The resistance that Ru adds to conductors' grain boundaries"], "method": "Landauer transmission at zero bias between two semi-infinite perfect crystals, from plane-wave PAW DFT in our DFT code, in r²SCAN, PBEsol and LAK (the meta-GGA of Lebeda, Aschebrock and Kümmel), all on one structure. The junction's potential comes from a slab of 135 atoms, with about 15 Å or more of each crystal, k-points that span 38 Å or more, a Gaussian smearing of 0.1 eV and no search for lower electronic states. Each crystal's potential comes from a bulk run of its own. The plane waves fade out smoothly around 510 eV in r²SCAN, 390 eV in PBEsol and 570 eV in LAK. The conductance per area, G, is averaged over the electrons' energies at 300 K, with the atoms at rest, and is summed over 681 inequivalent k-points in r²SCAN, which the program refined. With G₁ and G₂ the perfect crystals' ballistic conductances, the specific resistance is 1/G − (1/G₁ + 1/G₂)/2, a formula that takes the arriving electrons' directions to be randomised. 1 fΩ m² is 10⁻¹⁵ Ω m². Those sizes and methods are of the cell with 2.89 guests per nm². The clean boundary has the same cutoffs, in its own repeat.", "structure_found_by": "The clean boundary is flat, ordered and at 0 K. 869 trials on interatomic potentials, ranked by the learned potential PET-MAD, proposed its forms, at the crystal's own composition. r²SCAN relaxed the best in a periodic bicrystal, whose boundaries are about 12 Å apart, and this is the lowest that ended soundly, or the simplest that ties with it. It was then set between two perfect crystals at r²SCAN's lattice, which were held at the offset of that bicrystal's grains, and r²SCAN relaxed the 19 Å between them again, in a slab with about 7 Å or more of each. At 0.96 guests per nm², a learned potential proposed the guest's sites, r²SCAN relaxed 7 of them, and the lowest sound one was taken. Each denser cell starts from that site in a smaller repeat, with no new search, so it needn't be the lowest form at its coverage, and whether it would form wasn't calculated. Every cell was relaxed as a bicrystal with guests at one of its two boundaries, whose grains could part and slide, and then between perfect crystals as the clean one was. The guests are an ordered array, and not a random one. The dilute guest had no moment over 0.1 μB, so no cell has spin.", "tests": "On 15 ordered grain boundaries in 11 conductors, 25 Å of each crystal in the slab changed the resistance by at most 0.5%. Relaxing a region about 10 Å thicker around each of those boundaries changed its resistance by at most 2%. As a second code, SIESTA with TBtrans repeated 200 of our smaller ordered boundaries in PBEsol, on the same structures and by the same formula. Of those, 95 had a guest, and 183 were drawn at random. It gave no result on 2 more. Our DFT code's whole resistance differed from SIESTA's by a median 1.3%, and by at most 20%. In seven null tests, in which the guest was the host's own atom in a shaken supercell, the resistance came within 1.5% of the clean boundary's, and our margin for a real change is twice that. Without the refined run, what the guests add in the main method moved by a median 0.2% of the clean boundary's resistance, and by at most 3%, in 51 cells of 19 cases. A null test at copper's coherent twin was then 3.6% off, so without that run the margin is 7% at a boundary that reflects under a tenth.", "lab_check": "We found no usable measurement of what a known amount of an impurity adds to a boundary's resistance. On elemental metals' clean boundaries this method missed its lab check, as in earlier studies, since real polycrystals resisted up to several times as much.", "the_dilute_site": {"about": "In r²SCAN, PBEsol and RPBE, on r²SCAN's structures, scaled to each method's lattice, at a fixed length and at 0 K. A negative energy favours the boundary over the guest's lowest such site in the bulk. In 20 tests, twice the area moved such an energy by about 0.04 eV on average (3 to 6% of the mean size), and by 0.2 eV at most. The lab check above isn't of these energies.", "sort": "in place of Co", "distance_from_the_boundary's_plane_A": 0.21, "segregation_energy_eV": {"r²SCAN": -1.02, "PBEsol": -0.95, "RPBE": -0.87}}, "by_coverage": [{"guests_per_nm2": 0.96, "guests'_spacing_along_their_rows_and_between_those_A": [9.2, 11.3], "doubts": ["Some of these results are doubtful; see the notes after them."], "results": {"r²SCAN": {"specific_resistance_fOhm_m2": 1.83, "conductance_per_fOhm_m2": 0.3265, "perfect_crystal's_ballistic_conductance_per_fOhm_m2": 0.811, "percent_of_channels_reflected": 59.7, "program's_estimate_of_the_k_sum's_error_in_the_conductance_percent": 0.7}, "PBEsol": {"specific_resistance_fOhm_m2": 1.71, "conductance_per_fOhm_m2": 0.3409, "perfect_crystal's_ballistic_conductance_per_fOhm_m2": 0.817, "percent_of_channels_reflected": 58.3, "program's_estimate_of_the_k_sum's_error_in_the_conductance_percent": 0.8}, "LAK": {"specific_resistance_fOhm_m2": 1.94, "conductance_per_fOhm_m2": 0.3144, "perfect_crystal's_ballistic_conductance_per_fOhm_m2": 0.806, "percent_of_channels_reflected": 61.0, "program's_estimate_of_the_k_sum's_error_in_the_conductance_percent": 0.6}}, "clean_boundary's_specific_resistance_fOhm_m2": {"r²SCAN": 1.71, "PBEsol": 1.6, "LAK": 1.8}, "added_resistance_fOhm_m2": {"r²SCAN": 0.12, "PBEsol": 0.11, "LAK": 0.14}, "added_as_percent_of_the_clean": {"r²SCAN": 7, "PBEsol": 7, "LAK": 8}, "agreement": "All 3 methods with a value have it raise the resistance, by 7% to 8%.", "in_r²SCAN": {"guest's_neighbours_within_1.25_times_its_shortest_bonds_A": {"Si": [2.39, 2.43, 2.43, 2.43, 2.5, 2.5, 2.52, 2.56]}, "widening_over_the_clean_boundary_A": 0.03, "grains'_slide_from_the_start_A": 0.03, "largest_change_in_a_distance_under_3.5_A_from_the_start_A": 0.03, "guest's_Bader_charge_e": -1.22}, "notes_on_the_results": {"doubts": ["In r²SCAN and PBEsol and LAK this cell or the clean one lacks the second, refined self-consistent run, so their difference is less sure."]}}, {"guests_per_nm2": 2.89, "guests'_spacing_along_their_rows_and_between_those_A": [3.8, 9.2], "doubts": ["Some of these results are doubtful; see the notes after them."], "results": {"r²SCAN": {"specific_resistance_fOhm_m2": 1.87, "conductance_per_fOhm_m2": 0.3227, "perfect_crystal's_ballistic_conductance_per_fOhm_m2": 0.812, "percent_of_channels_reflected": 60.3, "program's_estimate_of_the_k_sum's_error_in_the_conductance_percent": 0.7}, "PBEsol": {"specific_resistance_fOhm_m2": 1.74, "conductance_per_fOhm_m2": 0.3376, "perfect_crystal's_ballistic_conductance_per_fOhm_m2": 0.818, "percent_of_channels_reflected": 58.7, "program's_estimate_of_the_k_sum's_error_in_the_conductance_percent": 0.7}, "LAK": {"specific_resistance_fOhm_m2": 2.0, "conductance_per_fOhm_m2": 0.3083, "perfect_crystal's_ballistic_conductance_per_fOhm_m2": 0.807, "percent_of_channels_reflected": 61.8, "program's_estimate_of_the_k_sum's_error_in_the_conductance_percent": 0.7}}, "clean_boundary's_specific_resistance_fOhm_m2": {"r²SCAN": 1.71, "PBEsol": 1.6, "LAK": 1.8}, "added_resistance_fOhm_m2": {"r²SCAN": 0.16, "PBEsol": 0.14, "LAK": 0.2}, "added_as_percent_of_the_clean": {"r²SCAN": 9, "PBEsol": 8, "LAK": 11}, "agreement": "All 3 methods with a value have it raise the resistance, by 8% to 11%.", "in_r²SCAN": {"guest's_neighbours_within_1.25_times_its_shortest_bonds_A": {"Si": [2.4, 2.42, 2.44, 2.44, 2.51, 2.51, 2.52, 2.59]}, "widening_over_the_clean_boundary_A": 0.1, "grains'_slide_from_the_start_A": 0.08, "largest_change_in_a_distance_under_3.5_A_from_the_start_A": 0.1, "guest's_Bader_charge_e": -1.18}, "notes_on_the_results": {"doubts": ["In r²SCAN and PBEsol and LAK this cell or the clean one lacks the second, refined self-consistent run, so their difference is less sure."]}}], "the_boundary": {"about": "In r²SCAN, for the clean boundary in the periodic bicrystal. A bond joins unlike atoms within 2.88 Å. An atom is disturbed if its neighbours lie, as a root mean square, over a tenth of the shortest bond from their places in either grain.", "lattice_constants_A": [5.316, 5.316, 5.316], "energy_J_m2": 0.712, "excess_volume_A3_per_A2": 0.14, "repeat's_area_A2": 34.6, "the_boundary's_plane_is": "no mirror or glide plane", "disturbed_atoms_per_nm2": 43.3, "net_bonds_missing_per_nm2": 2.9, "shortest_distances_A": {"bicrystal": {"Co–Co": 2.41, "Co–Si": 2.22, "Si–Si": 2.42}, "bulk": {"Co–Co": 3.76, "Co–Si": 2.3, "Si–Si": 2.66}}}, "structure_at_2.89_guests_per_nm2": {"guest's_place_among_the_atoms_between_counted_from_0": 24, "repeat_in_the_plane_A": [[3.7587, 0.0, 0.0], [0.0, 9.2068, 0.0]], "lower_crystal": {"fills_the_heights_below_A": 2.687, "vectors_A": [[-3.7587, 0.0, 0.0], [0.0, -9.2068, 0.0], [1.8793, -3.0689, 1.085]], "atoms_A": [["Co", 2.82, -1.193, -0.026], ["Si", 2.82, -0.426, 2.144], ["Si", 2.82, 1.108, 6.484]]}, "atoms_between_A": [["Si", 0.94, 1.097, 3.206], ["Si", 0.94, 5.705, 3.242], ["Co", 0.94, 8.006, 3.234], ["Si", 2.82, 7.238, 4.329], ["Si", 2.82, 2.641, 4.304], ["Co", 2.82, 4.934, 4.322], ["Si", 0.94, 4.177, 5.407], ["Si", 0.94, 8.75, 5.413], ["Co", 0.94, 1.856, 5.368], ["Si", 2.82, 1.078, 6.423], ["Si", 2.82, 5.689, 6.491], ["Co", 2.82, 7.981, 6.528], ["Si", 0.94, 2.662, 7.507], ["Co", 0.94, 4.954, 7.613], ["Si", 0.94, 7.238, 7.639], ["Co", 2.82, 1.869, 8.562], ["Si", 2.82, 8.747, 8.662], ["Si", 2.82, 4.16, 8.686], ["Si", 0.94, 1.08, 9.504], ["Si", 0.94, 5.611, 9.79], ["Co", 0.94, 8.038, 9.91], ["Si", 2.82, 2.518, 10.74], ["Si", 2.82, 7.119, 10.735], ["Co", 2.82, 4.844, 10.93], ["Ru", 0.94, 1.327, 11.893], ["Si", 0.941, 3.841, 11.988], ["Si", 0.94, 8.126, 12.181], ["Si", 2.82, 6.459, 13.093], ["Co", 2.82, 4.208, 13.283], ["Si", 2.82, 1.906, 13.332], ["Co", 0.94, 7.218, 14.181], ["Si", 0.941, 0.343, 14.288], ["Si", 0.941, 4.908, 14.374], ["Si", 2.82, 7.973, 15.359], ["Co", 2.82, 1.062, 15.399], ["Si", 2.82, 3.397, 15.406], ["Si", 0.941, 6.47, 16.429], ["Si", 0.941, 1.848, 16.494], ["Co", 0.941, 4.153, 16.51], ["Co", 2.82, 7.221, 17.526], ["Si", 2.82, 0.317, 17.568], ["Si", 2.82, 4.925, 17.582], ["Si", 0.941, 7.98, 18.629], ["Si", 0.941, 3.378, 18.671], ["Co", 0.941, 1.073, 18.656], ["Si", 2.82, 1.856, 19.733], ["Si", 2.82, 6.465, 19.722], ["Co", 2.82, 4.158, 19.743], ["Si", 0.941, 4.932, 20.815], ["Si", 0.941, 0.325, 20.831], ["Co", 0.941, 7.234, 20.812]], "upper_crystal": {"fills_the_heights_above_A": 21.362, "vectors_A": [[3.7587, 0.0, 0.0], [0.0, 9.2068, 0.0], [-1.8793, 3.0689, 1.085]], "atoms_A": [["Co", 0.941, 10.305, 12.139], ["Si", 0.941, 9.538, 14.31], ["Si", 0.941, 8.003, 18.65]]}}, "run_times": ["r²SCAN relaxation between two leads, in our DFT code (87 atoms): 24 s on one H200.", "r²SCAN relaxation of a bicrystal and its third vector, in our DFT code (198 atoms): 141 s on 32 vCPUs (AMD EPYC).", "r²SCAN relaxation of a bicrystal and its third vector, in our DFT code (198 atoms): 11 s on one H100.", "r²SCAN relaxation between two leads, in our DFT code, 2 runs (87 to 261 atoms): 235 to 427 s each on 32 vCPUs (AMD EPYC, Intel Xeon).", "r²SCAN transmission in our DFT code, 2 runs (135 to 405 atoms): 70 to 399 s each on one H100.", "PBEsol transmission in our DFT code (405 atoms): 315 s on one H100.", "LAK transmission in our DFT code, 2 runs (135 to 405 atoms): 63 to 500 s each on one H100.", "PBEsol transmission in our DFT code, 2 runs (135 atoms): 467 to 1,181 s each on 32 vCPUs (AMD EPYC, AMD EPYC 9755).", "r²SCAN relaxation of a bicrystal and its third vector, in our DFT code, 2 runs (66 atoms): 37 to 128 s each on 16 vCPUs (AMD EPYC).", "r²SCAN transmission in our DFT code (135 atoms): 1,277 s on 32 vCPUs (AMD EPYC 9755).", "LAK transmission in our DFT code (135 atoms): 1,019 s on 32 vCPUs (AMD EPYC)."]}